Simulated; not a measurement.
{"formula": "YAu6Sn", "space_group": "C2/m", "property": "plasma frequency and Fermi velocity", "method": {"name": "r²SCAN", "program": "The DFT code and BoltzTraP2 26.3.1", "known_error": "In our tests on 28 metals, its plasma frequencies missed the measured ones by 13% in the median and were mostly too high, most of all in the magnets Fe and FeSn, at 1.7 and 2.6 times the measured."}, "notes": ["BoltzTraP2 interpolated the bands from 1014 irreducible k-points. The sums over the Fermi surface are at 300 K, without spin–orbit coupling. The plasma frequency is Drude's, unscreened. All electrons are taken to have one mean free path λ, which isn't calculated. Correlations that make electrons heavier are left out."], "values": {"plasma_frequency_eV": 4.2, "rms_fermi_velocity_1e5_m_per_s": 7.41, "resistivity_times_mean_free_path_1e-16_ohm_m2": 22.0, "lowest_plasma_frequency_eV": 3.69, "highest_plasma_frequency_eV": 4.44, "resistivity_times_mean_free_path_along_best_axis_1e-16_ohm_m2": 19.8, "resistivity_times_mean_free_path_along_worst_axis_1e-16_ohm_m2": 27.3}, "structure": {"cell": {"a": 9.352, "b": 4.458, "c": 8.291, "beta": 116.43}, "sites": [["Y", "2a", 0, 0, 0], ["Au", "4i", 0.2497, 0, 0.383], ["Au", "4i", 0.2581, 0, 0.8676], ["Au", "4i", 0.4871, 0, 0.2437], ["Sn", "2c", 0, 0, 0.5]], "relaxed_in": "r²SCAN", "starting_structure": "a calculated one from the Alexandria database"}, "ground_state": {"method": "r²SCAN", "program": "dft", "energy_above_hull_meV_per_atom": 51, "magnetic_order": "none"}, "notes_on_the_results": {"notes": ["The plasma frequency is 4.44 eV along b, 4.43 at 6° from [10−1] and 3.69 at 2° from [101], with a root mean square of 4.20. On their own k-mesh, these sums have 0.24 states per eV and atom at the Fermi level.", "The resistivity times λ is 19.8 × 10⁻¹⁶ Ω m² along [10−1], 20.3 along b and 27.3 at 7° from [101], with a harmonic mean of 22.0."]}, "run_times": {"this_property": ["r²SCAN single point with band energies, 5 runs (8 atoms, 324 k-points): from 12 s (bands at 134 k-points) to 25 s (bands at 320 k-points) on 16 vCPUs (AMD EPYC), summing to 94 s.", "BoltzTraP2, band interpolation and Boltzmann transport, 3 runs (8 atoms, 5 bands): from 6 s (134 irreducible k-points) to 9 s (1,014 irreducible k-points) on 4 vCPUs (Intel Xeon), summing to 22 s.", "Together these used 27 vCPU-minutes."]}}